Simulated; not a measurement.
{"formula": "LaCo4", "space_group": "I4/mmm", "property": "relaxed structure and formation energy", "method": {"name": "r²SCAN", "program": "dft", "known_error": "On magnetic metals in our tests, it missed measured formation enthalpies by 0.08 eV per atom and volumes by 2% on average. Its competing phases and elements may have used any of our builds. Put on one zero, their energies agreed within 0.13 meV per atom in nine of ten, but about one magnetic run in fifty ended in another state."}, "notes": ["A learned potential took the relaxation's first steps, and DFT finished it. No distortion of lower symmetry was looked for, except any that an order of spins or orbitals brings, so the crystal may be unstable against one.", "The hull is built from a list of measured and predicted phases of these elements, in the same method. Most of those were relaxed by a learned potential and then loosely by DFT, which in a few left the potential's cell as it was.", "In our tests the cohesive energies of 22 transition metals missed by 0.4 eV per atom on average, and a compound carries its elements' errors in proportion.", "The states at the Fermi level are averaged over about 0.1 eV.", "A label such as Co1 counts that element's sites, in the structure's order.", "The formation energy is relative to double hcp La and ferromagnetic fcc Co (lower in r²SCAN than its usual form).", "Our list of phases has no other structure of this formula, so none was compared.", "r²SCAN puts the magnetic metals Cr, Fe and Co too low in energy beside many of their compounds, so one that has been made can seem unstable, most of all where that element is among its competing phases. In our tests, the formation energies of CoSb, Co₂P, Zr₂Co, HfCo₂, FeGe, FeSi and Cr₃Si lay about 0.1 to 0.2 eV per atom above measured ones, but those of Pt's alloys with Cr or Fe (CrPt₃, FePt, FePt₃ and Fe₃Pt) lay about as far below.", "r²SCAN can give a metal moments that are too large, or that the real one lacks, and can choose the wrong order."], "structure": {"cell": {"a": 4.045, "c": 9.76}, "sites": [["La", "2a", 0, 0, 0], ["Co", "4d", 0, 0.5, 0.25], ["Co", "4e", 0, 0, 0.3707]], "relaxed_in": "r²SCAN", "before_relaxation": {"source": "a calculated one from the Alexandria database", "space_group": "I4/mmm", "cell": {"a": 4.022, "c": 9.797}, "sites": [["La", "2a", 0, 0, 0], ["Co", "4d", 0, 0.5, 0.25], ["Co", "4e", 0, 0, 0.3765]]}}, "values": {"formation_energy_eV_per_atom": 0.058, "energy_above_hull_meV_per_atom": 87, "cohesive_energy_eV_per_atom": 4.51, "band_gap_eV": 0.0, "states_at_fermi_level_per_eV_per_atom": 0.67, "unenhanced_sommerfeld_coefficient_mJ_per_K2_per_mol_of_atoms": 1.58, "density_g_per_cm3": 7.79, "volume_Å3_per_atom": 15.97, "magnetic_order": "ferromagnetic", "kind_of_order_is_decided_in_this_method": true, "net_moment_μB_per_formula_unit": 6.65, "dimensions_of_bonding": 3, "is_polar": false, "nearest_neighbours_Å": {"Co–Co": 2.34, "La–Co": 3.13}, "neighbours": {"La": "16 Co (8 at 3.13 and 8 at 3.17 Å)", "Co1": "8 Co (4 at 2.34 and 4 at 2.86 Å) and 4 La at 3.17 Å", "Co2": "5 Co (4 at 2.34 and 1 at 2.52 Å) and 4 La at 3.13 Å"}, "lowest_mixture_of_other_formulas": [{"formula": "LaCo3", "space_group": "R-3m", "share_of_atoms": 0.72, "formation_energy_eV_per_atom": -0.036, "structure_is_from": "Alexandria"}, {"formula": "LaCo13", "space_group": "Fm-3c", "share_of_atoms": 0.28, "formation_energy_eV_per_atom": -0.012, "structure_is_from": "the Materials Project"}], "energy_above_that_mixture_meV_per_atom": 87}, "run_times": {"relaxation_and_ground_state": ["The learned potential PET-OMat, first guess at the structure, which DFT may not use (5 atoms): 9 s on 4 vCPUs (Intel Xeon).", "r²SCAN single point, 12 runs: from 5 s (5 atoms, 576 k-points, light settings) to 35 s (10 atoms, 288 k-points, spin-polarised, light settings) on 4 vCPUs, summing to 3.8 min.", "r²SCAN single point, 9 runs (spin-polarised): from 8 s to 19 s (both of those: 10 atoms, 288 k-points, light settings) on 16 vCPUs, summing to 1.9 min.", "r²SCAN relaxation (5 atoms, 512 k-points, spin-polarised, 6 steps): 28 s on 4 vCPUs (Intel Xeon).", "r²SCAN relaxation, 4 runs (spin-polarised): from 9 s (10 atoms, 256 k-points, 6 steps) to 51 s (10 atoms, 240 k-points, 9 steps) on 16 vCPUs, summing to 94 s.", "r²SCAN single point (5 atoms, 576 k-points, spin-polarised, light settings): 2.3 min on 4 vCPUs (Intel Xeon).", "r²SCAN single point with band energies (5 atoms, 1,125 k-points, bands at 284 k-points, spin-polarised): 9 s on 16 vCPUs (AMD EPYC).", "Together these used 85 vCPU-minutes."]}}